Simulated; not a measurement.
{"formula": "RhPd14Cu", "space_group": "Amm2", "property": "Bader charges", "method": {"name": "r²SCAN, with Bader's analysis of the density", "program": "our DFT code", "known_error": "In our tests on over 100 crystals, our DFT code's and VASP's mean charges of an element differed by 0.01 e in the median, and by about 0.3 e at most, in perchlorates, where our DFT code's match a calculation with all the electrons."}, "notes": ["Sites are numbered by element in the order of the structure's list, and are given only where an element's atoms differ by 0.05 e or more.", "A Bader charge is not an oxidation state: in a salt it's usually smaller, and in an alloy it also counts how the atoms share the space.", "Our own script averages the atoms' charges, and gives any maximum of the density on a bond between two like atoms of a non-metal or metalloid to those atoms.", "Electrons between the atoms, as in an electride, count as an atom's unless the density has a maximum there.", "The remaining notes are on the crystal's structure and ground state.", "r²SCAN can give a metal moments that are too large, or that the real one lacks, and can choose the wrong order."], "caution": "The crystal's structure or ground state is in some doubt; see the notes after the results.", "structure": {"cell": {"a": 9.021, "b": 5.489, "c": 9.536}, "sites": [["Rh", "2a", 0, 0, 0], ["Pd", "2b", 0.5, 0, 0.1684], ["Pd", "2b", 0.5, 0, 0.6684], ["Pd", "4c", 0.2474, 0, 0.336], ["Pd", "4c", 0.2481, 0, 0.8357], ["Pd", "4d", 0, 0.2505, 0.252], ["Pd", "4e", 0.5, 0.2495, 0.4188], ["Pd", "8f", 0.2437, 0.2492, 0.5836], ["Cu", "2a", 0, 0, 0.5003]], "relaxed_in": "r²SCAN", "starting_structure": "a calculated one from the Alexandria database"}, "values": {"mean_charges_e": {"Rh": 0.09, "Pd": -0.03, "Cu": 0.3}, "charges_of_unlike_sites_e": {"Pd1": 0.0, "Pd2": -0.03, "Pd3": -0.02, "Pd4": -0.02, "Pd5": -0.06, "Pd6": -0.01, "Pd7": -0.04}, "mean_basin_volumes_Å3": {"Rh": 15.0, "Pd": 15.0, "Cu": 11.3}}, "ground_state": {"method": "r²SCAN", "program": "our DFT code", "energy_above_hull_meV_per_atom": 33, "magnetic_order": "ferromagnetic"}, "notes_on_the_results": {"notes": ["The remaining notes are on the crystal's structure and ground state.", "The ground state leaves out spin–orbit coupling, which is strong on Rh, and can change or remove the moments, and with them the order and any gap."]}, "run_times": {"this_property": ["Our DFT code, r²SCAN single point with Bader charges (16 atoms, 1,008 k-points, spin-polarised): 11 min on 16 vCPUs (Intel Xeon)."]}}